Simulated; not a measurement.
{"formula": "Rh6Zn5B", "space_group": "Immm", "property": "relaxed structure and formation energy", "method": {"name": "r²SCAN", "program": "dft", "known_error": "On alloys and other crystals with few anions or none in our tests, it missed measured formation enthalpies by 0.05 eV per atom and volumes by 1.5% on average. Its competing phases and elements may have used any of our builds. Put on one zero, their energies agreed within 0.13 meV per atom in nine of ten, but about one magnetic run in fifty ended in another state."}, "notes": ["A learned potential took the relaxation's first steps, and DFT finished it. No distortion of lower symmetry was looked for, except any that an order of spins or orbitals brings, so the crystal may be unstable against one.", "The hull is built from a list of measured and predicted phases of these elements, in the same method. Most of those were relaxed by a learned potential and then loosely by DFT, which in a few left the potential's cell as it was.", "In our tests the cohesive energies of 22 transition metals missed by 0.4 eV per atom on average, and a compound carries its elements' errors in proportion.", "The states at the Fermi level are averaged over about 0.1 eV.", "A label such as Rh1 counts that element's sites, in the structure's order.", "The formation energy is relative to fcc Rh, hcp Zn and α-rhombohedral B.", "Our list of phases has no other structure of this formula, so none was compared."], "values": {"formation_energy_eV_per_atom": -0.367, "energy_above_hull_meV_per_atom": 83, "cohesive_energy_eV_per_atom": 4.22, "band_gap_eV": 0.0, "states_at_fermi_level_per_eV_per_atom": 0.43, "unenhanced_sommerfeld_coefficient_mJ_per_K2_per_mol_of_atoms": 1.02, "density_g_per_cm3": 10.39, "volume_Å3_per_atom": 12.72, "magnetic_order": "none", "dimensions_of_bonding": 3, "is_polar": false, "nearest_neighbours_Å": {"Rh–B": 2.35, "Rh–Zn": 2.48}, "neighbours": {"Rh1": "2 B at 2.46 Å, 6 Zn (4 at 2.61 and 2 at 2.66 Å) and 5 Rh (1 at 2.65 and 4 at 2.81 Å)", "Rh2": "1 B at 2.35 Å, 7 Zn at 2.48 to 2.64 Å and 3 Rh (1 at 2.77 and 2 at 2.81 Å)", "Zn1": "8 Rh (4 at 2.48 and 4 at 2.66 Å) and 4 Zn at 2.90 Å", "Zn2": "8 Rh (2 at 2.61, 4 at 2.63 and 2 at 2.64 Å) and 6 Zn (2 at 2.81, 2 at 2.90 and 2 at 2.99 Å)", "Zn3": "8 Rh (4 at 2.52, 2 at 2.57 and 2 at 2.61 Å) and 4 Zn (2 at 2.81 and 2 at 2.99 Å)", "B": "8 Rh (4 at 2.35 and 4 at 2.46 Å) [BRh₈ cube]"}, "lowest_mixture_of_other_formulas": [{"formula": "RhZn", "space_group": "Pm-3m", "share_of_atoms": 0.667, "formation_energy_eV_per_atom": -0.436, "structure_is_from": "the Materials Project"}, {"formula": "Rh2ZnB", "space_group": "Cmcm", "share_of_atoms": 0.333, "formation_energy_eV_per_atom": -0.48, "structure_is_from": "OQMD"}], "energy_above_that_mixture_meV_per_atom": 83}, "structure": {"cell": {"a": 4.154, "b": 5.971, "c": 12.309}, "sites": [["Rh", "4g", 0, 0.2779, 0], ["Rh", "8l", 0, 0.2317, 0.3461], ["Zn", "2b", 0, 0.5, 0.5], ["Zn", "4i", 0, 0, 0.1639], ["Zn", "4j", 0.5, 0, 0.3171], ["B", "2c", 0.5, 0.5, 0]], "relaxed_in": "r²SCAN", "before_relaxation": {"source": "a calculated one from the Alexandria database", "space_group": "Immm", "cell": {"a": 4.191, "b": 6.071, "c": 12.45}, "sites": [["Rh", "4g", 0, 0.2804, 0], ["Rh", "8l", 0, 0.2301, 0.3471], ["Zn", "2b", 0, 0.5, 0.5], ["Zn", "4i", 0, 0, 0.1635], ["Zn", "4j", 0.5, 0, 0.3157], ["B", "2c", 0.5, 0.5, 0]]}}, "notes_on_the_results": {"notes": ["No lower state came from starting with parallel or opposed spins."]}, "run_times": {"relaxation_and_ground_state": ["The learned potential PET-MAD, first guess at the structure, which DFT may not use (12 atoms): 8 s on 4 vCPUs (AMD EPYC).", "r²SCAN single point, 8 runs (12 atoms): from 13 s (192 k-points, light settings) to 37 s (192 k-points, spin-polarised, light settings) on 4 vCPUs (Intel Xeon), summing to 3.3 min.", "r²SCAN single point, 4 runs (24 atoms, spin-polarised, light settings): from 20 s (96 k-points) to 37 s (144 k-points) on 16 vCPUs, summing to 2.0 min.", "r²SCAN relaxation (12 atoms, 243 k-points, 5 steps): 21 s on 16 vCPUs (Intel Xeon).", "r²SCAN single point with band energies (12 atoms, 320 k-points, bands at 249 k-points): 28 s on 16 vCPUs (Intel Xeon).", "Together these used 58 vCPU-minutes."]}}